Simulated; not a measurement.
{"series": "Ions by the loss of NMe2 from HfH(NMe2)ₙ, in the gas", "what_changes": "the number of NMe2 ligands, n", "about": "These values are gathered from the members' own records, and the series may have further members that aren't given here. A pair of members is compared in the methods that have both. The methods disagree on it if two put it in opposite orders, each by more than any stated margin, and it's otherwise too close to tell if one is within that margin. Signs are counted likewise. A percentage is null where the mean size is within the margin. Agreement between methods doesn't show that they're right.", "quantities": [{"quantity": "the threshold at 0 K of dissociative attachment, with the electron on what is lost, in eV", "methods_and_checks": ["A threshold is the least energy that an electron has to bring for the parts at rest, with no barrier or resonance calculated, and a negative one means that the step gives out energy. Single points in PySCF, in a triple-zeta basis with diffuse functions (quadruple zeta for CCSD(T)), on ωB97X-D3(BJ) structures, with a shared spin–orbit shift and, unless the value is vertical, zero-point energy. A member may never have been made. Each ion has the lowest form that any start reached. Other isomers weren't searched for, and may lie lower. Thresholds of attachment aren't checked against measurements."], "members": [{"member": "e⁻ + HfH(NMe2) → HfH + NMe2⁻", "ωB97M-V": 3.55, "PBE0-D3(BJ)": 3.68, "r²SCAN-D4": 3.6, "B2GP-PLYP-D3(BJ)": 3.76, "CCSD(T)": 3.66}, {"member": "e⁻ + HfH(NMe2)2 → HfH(NMe2) + NMe2⁻", "ωB97M-V": 3.47, "PBE0-D3(BJ)": 3.61, "r²SCAN-D4": 3.65, "B2GP-PLYP-D3(BJ)": 3.62, "CCSD(T)": 3.42}, {"member": "e⁻ + HfH(NMe2)3 → HfH(NMe2)2 + NMe2⁻", "ωB97M-V": 3.86, "PBE0-D3(BJ)": 3.72, "r²SCAN-D4": 3.63, "B2GP-PLYP-D3(BJ)": 3.93}], "agreement": {"margin": 0.05, "all methods": {"on_each_member's_sign": {"agree": 3, "disagree": 0}, "on_each_pair's_order": {"agree": 0, "disagree": 0, "too_close_to_tell": 3}}, "PBE0-D3(BJ) against ωB97M-V": {"on_each_member's_sign": {"agree": 3, "disagree": 0}, "on_each_pair's_order": {"agree": 2, "disagree": 0, "too_close_to_tell": 1}, "mean_difference": 0.0433, "mean_absolute_difference_as_percent_of_the_mean_size": 3.8, "mean_absolute_difference_in_changes_between_members_as_percent_of_their_mean_size": 71.8}, "r²SCAN-D4 against ωB97M-V": {"on_each_member's_sign": {"agree": 3, "disagree": 0}, "on_each_pair's_order": {"agree": 0, "disagree": 0, "too_close_to_tell": 3}, "mean_difference": 0.0, "mean_absolute_difference_as_percent_of_the_mean_size": 4.2, "mean_absolute_difference_in_changes_between_members_as_percent_of_their_mean_size": 105.1}, "B2GP-PLYP-D3(BJ) against ωB97M-V": {"on_each_member's_sign": {"agree": 3, "disagree": 0}, "on_each_pair's_order": {"agree": 3, "disagree": 0}, "mean_difference": 0.143, "mean_absolute_difference_as_percent_of_the_mean_size": 4.0, "mean_absolute_difference_in_changes_between_members_as_percent_of_their_mean_size": 35.9}, "CCSD(T) against ωB97M-V": {"on_each_member's_sign": {"agree": 2, "disagree": 0}, "on_each_pair's_order": {"agree": 1, "disagree": 0}, "mean_difference": 0.03, "mean_absolute_difference_as_percent_of_the_mean_size": 2.3, "mean_absolute_difference_in_changes_between_members_as_percent_of_their_mean_size": 200.0}}}, {"quantity": "the threshold at 0 K of dissociative ionisation, in eV", "methods_and_checks": ["A threshold is the least energy that an electron has to bring for the parts at rest, with no barrier or resonance calculated, and a negative one means that the step gives out energy. Single points in PySCF, in a triple-zeta basis with diffuse functions (quadruple zeta for CCSD(T)), on ωB97X-D3(BJ) structures, with a shared spin–orbit shift and, unless the value is vertical, zero-point energy. A member may never have been made. Each ion has the lowest form that any start reached. Other isomers weren't searched for, and may lie lower. The check that follows covers only the members that are marked as within it. On 16 measured thresholds of dissociative ionisation (of halomethanes, three hydrides and three carbonyls), ωB97M-V is off by a mean of 0.25 eV (2.1%), which passes the limit of 3% that was set beforehand, as do its trends."], "members": [{"member": "e⁻ + HfH(NMe2) → HfH⁺ + NMe2 + 2 e⁻", "note": "In ωB97M-V, HfH⁺ is a mixture of spins (⟨S²⟩ is 0.50, against 0.00 for a pure singlet), and no energy is corrected for that.", "ωB97M-V": 10.79, "PBE0-D3(BJ)": 10.82, "r²SCAN-D4": 10.78, "B2GP-PLYP-D3(BJ)": 10.98, "CCSD(T)": 11.03}, {"member": "e⁻ + HfH(NMe2)2 → HfH(NMe2)⁺ + NMe2 + 2 e⁻", "ωB97M-V": 10.27, "PBE0-D3(BJ)": 10.18, "r²SCAN-D4": 10.2, "B2GP-PLYP-D3(BJ)": 10.29, "CCSD(T)": 10.39}, {"member": "e⁻ + HfH(NMe2)3 → HfH(NMe2)2⁺ + NMe2 + 2 e⁻", "ωB97M-V": 10.04, "PBE0-D3(BJ)": 9.84, "r²SCAN-D4": 9.82, "B2GP-PLYP-D3(BJ)": 10.05}], "agreement": {"margin": 0.05, "all methods": {"on_each_member's_sign": {"agree": 3, "disagree": 0}, "on_each_pair's_order": {"agree": 3, "disagree": 0}}, "PBE0-D3(BJ) against ωB97M-V": {"on_each_member's_sign": {"agree": 3, "disagree": 0}, "on_each_pair's_order": {"agree": 3, "disagree": 0}, "mean_difference": -0.0867, "mean_absolute_difference_as_percent_of_the_mean_size": 1.0, "mean_absolute_difference_in_changes_between_members_as_percent_of_their_mean_size": 30.7}, "r²SCAN-D4 against ωB97M-V": {"on_each_member's_sign": {"agree": 3, "disagree": 0}, "on_each_pair's_order": {"agree": 3, "disagree": 0}, "mean_difference": -0.1, "mean_absolute_difference_as_percent_of_the_mean_size": 1.0, "mean_absolute_difference_in_changes_between_members_as_percent_of_their_mean_size": 28.0}, "B2GP-PLYP-D3(BJ) against ωB97M-V": {"on_each_member's_sign": {"agree": 3, "disagree": 0}, "on_each_pair's_order": {"agree": 3, "disagree": 0}, "mean_difference": 0.0733, "mean_absolute_difference_as_percent_of_the_mean_size": 0.7, "mean_absolute_difference_in_changes_between_members_as_percent_of_their_mean_size": 24.0}, "CCSD(T) against ωB97M-V": {"on_each_member's_sign": {"agree": 2, "disagree": 0}, "on_each_pair's_order": {"agree": 1, "disagree": 0}, "mean_difference": 0.18, "mean_absolute_difference_as_percent_of_the_mean_size": 1.7, "mean_absolute_difference_in_changes_between_members_as_percent_of_their_mean_size": 23.1}}}, {"quantity": "the threshold at 0 K of dissociative attachment, with the electron on what remains, in eV", "methods_and_checks": ["A threshold is the least energy that an electron has to bring for the parts at rest, with no barrier or resonance calculated, and a negative one means that the step gives out energy. Single points in PySCF, in a triple-zeta basis with diffuse functions (quadruple zeta for CCSD(T)), on ωB97X-D3(BJ) structures, with a shared spin–orbit shift and, unless the value is vertical, zero-point energy. A member may never have been made. Each ion has the lowest form that any start reached. Other isomers weren't searched for, and may lie lower. Thresholds of attachment aren't checked against measurements."], "members": [{"member": "e⁻ + HfH(NMe2) → HfH⁻ + NMe2", "ωB97M-V": 3.8, "PBE0-D3(BJ)": 3.62, "r²SCAN-D4": 3.5, "B2GP-PLYP-D3(BJ)": 3.99, "CCSD(T)": 3.86}, {"member": "e⁻ + HfH(NMe2)2 → HfH(NMe2)⁻ + NMe2", "note": "In the reference determinant of B2GP-PLYP-D3(BJ), HfH(NMe2)⁻ is a mixture of spins (⟨S²⟩ is 1.03, against 0.75 for a pure doublet), which makes B2GP-PLYP-D3(BJ) less sure.", "ωB97M-V": 3.79, "PBE0-D3(BJ)": 3.77, "r²SCAN-D4": 3.77, "B2GP-PLYP-D3(BJ)": 4.01, "CCSD(T)": 3.77}, {"member": "e⁻ + HfH(NMe2)3 → HfH(NMe2)2⁻ + NMe2", "ωB97M-V": 4.28, "PBE0-D3(BJ)": 4.13, "r²SCAN-D4": 4.02, "B2GP-PLYP-D3(BJ)": 4.31}], "agreement": {"margin": 0.05, "all methods": {"on_each_member's_sign": {"agree": 3, "disagree": 0}, "on_each_pair's_order": {"agree": 2, "disagree": 1}}, "PBE0-D3(BJ) against ωB97M-V": {"on_each_member's_sign": {"agree": 3, "disagree": 0}, "on_each_pair's_order": {"agree": 2, "disagree": 0, "too_close_to_tell": 1}, "mean_difference": -0.117, "mean_absolute_difference_as_percent_of_the_mean_size": 2.9, "mean_absolute_difference_in_changes_between_members_as_percent_of_their_mean_size": 32.7}, "r²SCAN-D4 against ωB97M-V": {"on_each_member's_sign": {"agree": 3, "disagree": 0}, "on_each_pair's_order": {"agree": 2, "disagree": 0, "too_close_to_tell": 1}, "mean_difference": -0.193, "mean_absolute_difference_as_percent_of_the_mean_size": 4.9, "mean_absolute_difference_in_changes_between_members_as_percent_of_their_mean_size": 57.1}, "B2GP-PLYP-D3(BJ) against ωB97M-V": {"on_each_member's_sign": {"agree": 3, "disagree": 0}, "on_each_pair's_order": {"agree": 2, "disagree": 0, "too_close_to_tell": 1}, "mean_difference": 0.147, "mean_absolute_difference_as_percent_of_the_mean_size": 3.7, "mean_absolute_difference_in_changes_between_members_as_percent_of_their_mean_size": 38.8}, "CCSD(T) against ωB97M-V": {"on_each_member's_sign": {"agree": 2, "disagree": 0}, "on_each_pair's_order": {"agree": 0, "disagree": 0, "too_close_to_tell": 1}, "mean_difference": 0.02, "mean_absolute_difference_as_percent_of_the_mean_size": 1.1, "mean_absolute_difference_in_changes_between_members_as_percent_of_their_mean_size": null}}}]}